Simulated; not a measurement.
{"formula": "Hf3ZrN4", "space_group": "Pm-3m", "property": "band gap", "method": {"name": "HSE06, without phonons or spin–orbit coupling", "program": "dft", "known_error": "In our tests HSE06 closed several narrow gaps, of up to 0.3 eV, and an optical one of 0.75 eV. A zero can also be false where the real crystal has a lower symmetry."}, "notes": ["The calculation keeps the crystal's symmetry, so it could miss a gap that needs orbitals or charges to order, or atoms to pair."], "structure": {"cell": {"a": 4.541}, "sites": [["Hf", "3c", 0, 0.5, 0.5], ["Zr", "1a", 0, 0, 0], ["N", "1b", 0.5, 0.5, 0.5], ["N", "3d", 0.5, 0, 0]], "relaxed_in": "r²SCAN", "starting_structure": "a calculated one from the Alexandria database"}, "values": {"band_gap_eV": 0.0}, "ground_state": {"method": "r²SCAN", "program": "dft", "energy_above_hull_meV_per_atom": 51, "band_gap_eV": 0.0, "band_gap_with_spin_orbit_eV": 0.0, "magnetic_order": "none"}, "notes_on_the_results": {"notes": ["The remaining notes are on the crystal's structure and ground state.", "Another structure of this formula, one from Alexandria in space group P6_3/mmc, lies 21 meV per atom below the crystal."]}, "run_times": {"this_property": ["HSE06 single point with band energies (8 atoms, 256 k-points, bands at 4 k-points): 77 s on 16 vCPUs (AMD EPYC)."]}}